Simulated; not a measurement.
{"formula": "ZnBe3Se4", "space_group": "P-43m", "property": "surface energy and band edges", "of": {"face": "(3 3 1)", "terminations": ["2 Se (out of 3 Se), with ZnBe (out of ZnBe3) at 0.32 Å and 3 Se at 1.20 Å beneath it as cut", "2 Be (out of ZnBe3), with Se at 0.20 Å, Se (out of 3 Se) at 0.38 Å and ZnBe3 at 1.21 Å beneath it as cut"]}, "method": {"name": "r²SCAN on a slab", "program": "dft"}, "notes": ["The cut isn't flat, but goes round some atoms.", "The cut breaks 7.4 Be–Se (2.26 Å) and 2.5 Zn–Se (2.40 Å) bonds per nm², for the two new faces together.", "The slab's two sides differ, so its energy and stress are their means, and any pair of numbers is in the order of the terminations.", "The slab is bare and stoichiometric. A learned potential (PET-OMat) chose its cut.", "The remaining notes are on the crystal's structure and ground state.", "The gap in r²SCAN is typically 20 to 30% too narrow, by our tests."], "caution": "Some of these results are doubtful; see the notes after them.", "structure": {"cell": {"a": 5.293}, "sites": [["Zn", "1a", 0, 0, 0], ["Be", "3c", 0, 0.5, 0.5], ["Se", "4e", 0.2618, 0.2618, 0.2618]], "relaxed_in": "r²SCAN", "starting_structure": "a calculated one, made by putting other elements into a structure from the Materials Project or the Crystallography Open Database and relaxing it with the learned potential PET-OMat", "slab": {"atoms": 112, "thickness_A": 17.0, "surface_cell": {"a": 7.49, "b": 16.74, "gamma": 77.1}}}, "values": {"mean_surface_energy_J_per_m2": null, "ionisation_energy_eV": null, "electron_affinity_eV": null}, "ground_state": {"method": "r²SCAN", "program": "dft", "energy_above_hull_meV_per_atom": 25, "magnetic_order": "none"}, "notes_on_the_results": {"notes": ["As cut, the slab has an electric field inside, from a polar cut or from charge that passes between its sides, and it wasn't relaxed. Another termination of this face needn't have one. Such a field tilts a slab's levels, and makes its energy depend on its thickness. So its figures are unreliable, and none is given as a value."], "on_the_method": {"known_error": "None applies, since it gives no value."}}, "run_times": {"this_property": ["The learned potential PET-OMat, first guess at the structure, which DFT may not use (8 atoms): 9 s on 4 vCPUs (AMD EPYC).", "The learned potential PET-OMat, screening and relaxations of candidate slabs, 4 runs (at most 128 atoms): from 50 s (1 face) to 2.8 min (9 faces) on 16 vCPUs, summing to 7.4 min.", "r²SCAN single point, 11 runs: from 19 s (40 atoms, 12 k-points, cell with vacuum) to 7.8 min (112 atoms, 32 k-points, cell with vacuum) on 16 vCPUs (AMD EPYC), summing to 27 min.", "r²SCAN single point, 9 runs: from 9 s (8 atoms, 80 k-points) to 45 s (32 atoms, 16 k-points, cell with vacuum) on 4 vCPUs (AMD EPYC), summing to 3.7 min.", "r²SCAN relaxation in a fixed cell, 6 runs (cell with vacuum): from 14 s (32 atoms, 16 k-points, 2 steps) to 81 s (80 atoms, 4 k-points, 6 steps) on 16 vCPUs (AMD EPYC), summing to 3.9 min.", "r²SCAN single point with band energies, 3 runs (cell with vacuum): from 28 s (32 atoms, 16 k-points, bands at 20 k-points) to 3.5 min (80 atoms, 8 k-points, bands at 22 k-points) on 16 vCPUs (AMD EPYC), summing to 5.2 min.", "r²SCAN single point with band energies, 2 runs (8 atoms, bands at 1 k-point): 5 s (54 k-points) and 6 s (32 k-points) on 4 vCPUs (AMD EPYC).", "HSE06 single point (8 atoms, 32 k-points): 6 s on 16 vCPUs (AMD EPYC).", "HSE06 single point, 3 runs (cell with vacuum): from 2.0 min (24 atoms, 9 k-points) to 11 min (56 atoms, 3 k-points) on 16 vCPUs (AMD EPYC), summing to 18 min.", "Together these used 16 vCPU-hours.", "These runs were for 5 cuts of its faces together."]}}